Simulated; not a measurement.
{"fragment": "CH3C(CH3)C(CH3)CH3", "formula": "C6H12", "face": "Ru(0001)", "about": "Part of a network of reactions for the thermal atomic layer deposition of Ru on itself. The slab was cut from the crystal at rev-vdW-DF2's lattice (a = 2.711, c = 4.276 Å), and is 6.4 Å thick, with its lowest 50% of atoms held. In rev-vdW-DF2's tests of this slab with Cl, CO and an adatom, a finer k-mesh than the energies' moved an energy of adsorption by up to 0.01 eV (0.5%), a wider cell (where the site was the same) by 0.01 eV (0.6%), and more held layers by 0.07 eV (3.3%), where the percentages are of those energies' mean size.", "method": "Plane-wave PAW DFT. rev-vdW-DF2 made the structures and vibrations, from starts that learned potentials proposed, and r²SCAN+rVV10, optB88-vdW and RPBE are single points on those structures. optB88-vdW is close kin to rev-vdW-DF2, so their agreement shows little, and RPBE has no dispersion, so it binds large fragments too weakly. A star marks what is adsorbed. Each fragment is alone in its cell on a clean face, where a film that grows is crowded and rough. Energies are electronic, with no zero-point energy unless they say so. The slab is Ru64, with its lowest 32 atoms held, in a cell of 1.02 nm² by 22.5 Å, with a dipole correction. Its k-mesh is 2×2 shifted for structures and 3×3 shifted for energies, which are extrapolated from a Gaussian smearing of 0.2 eV. Each energy had a search for lower electronic states. rev-vdW-DF2's also tested for a magnet, and the other methods have spin only where it found one. Free molecules and solids were relaxed in rev-vdW-DF2 too, in cells and meshes of their own, and each method has one cutoff for them and the slab. Atoms count as bonded within 1.22 times the sum of their covalent radii plus 0.1 Å, and hollows of different stacking aren't told apart. Wavenumbers are with the slab held still, so by the reduced mass the stretch of a bond to one of its atoms is too low, by up to about half where that atom is much the lighter.", "search": "The learned potential PET-MAD relaxed 64 starts, which were made by docking it at random sites. It then tried 32 changes to the lowest. Another learned potential relaxed 96 more starts. DFT relaxed 3 of the proposed structures.", "known_errors": ["Against 9 binding energies of H, O and small molecules on Ru, Rh and Ir, derived from measurements, the mean absolute error was 0.33 eV (29% of the mean size) in rev-vdW-DF2, 0.49 (43%) in r²SCAN+rVV10, 0.33 (29%) in optB88-vdW and 0.29 (25%) in RPBE. In rev-vdW-DF2, all of them were too strong. RPBE's error is mostly that of NH₃ and two alkanes, which it binds too weakly or not at all. In rev-vdW-DF2, 7 differences between them of over 0.2 eV (0.61 on average) were 25% off, and 100% had the right sign. So rev-vdW-DF2 missed our pass mark (0.2 eV and 25%, with differences under 50% off and 85% right in sign). Trends between faces are barely tested. No measured case had a halogen, a precursor or a large ligand, or was on Mo or a compound.", "A random 75 early fragments were searched again, about three times as hard and from another seed. In rev-vdW-DF2 that found a state over 0.1 eV lower (3% of a mean formation energy) in 6 of them, by at most 0.8 eV. The larger ones among them had had about 50 to 65 starts on PET-MAD, where later ones have 112."], "adsorption_energy_eV": {"reaction": "CH3C(CH3)C(CH3)CH3(g) → CH3C(CH3)C(CH3)CH3*", "rev-vdW-DF2": -1.19, "r²SCAN+rVV10": -1.58, "optB88-vdW": -1.15, "RPBE": 0.68, "range": "2.26 eV, 197% of their mean size (0.43 eV without RPBE)", "signs": "differ, but only by RPBE's"}, "formation_energy_eV": {"reaction": "6 CH4(g) → CH3C(CH3)C(CH3)CH3* + 6 H2(g)", "rev-vdW-DF2": 3.29, "r²SCAN+rVV10": 3.48, "optB88-vdW": 3.31, "RPBE": 5.91, "range": "2.62 eV, 66% of their mean size (0.19 eV without RPBE)", "signs": "agree"}, "desorption": {"about": "Whole, by detailed balance with an ideal gas, assuming that every collision sticks with no barrier, on 15 sites a nm². It may react sooner. The adsorbate's atoms vibrate harmonically on a rigid slab, with imaginary modes and those under 50 cm⁻¹ raised to that, which understates the entropy of what is loosely bound.", "°C": [200, 300, 400], "rev-vdW-DF2_zero_point_change_on_adsorbing_eV": -0.06, "free_energy_of_adsorption_at_10_Pa_eV": {"rev-vdW-DF2": [0.17, 0.46, 0.75], "r²SCAN+rVV10": [-0.22, 0.07, 0.37], "optB88-vdW": [0.21, 0.5, 0.79]}, "log10_rate_constant_per_s": {"rev-vdW-DF2": [5.7, 8.0, 9.5], "r²SCAN+rVV10": [1.6, 4.6, 6.6], "optB88-vdW": [6.2, 8.3, 9.8], "range": [4.6, 3.7, 3.2]}, "unbound_at_this_structure_or_too_weakly_bound_for_a_rate_in": ["RPBE"]}, "in_rev-vdW-DF2": {"bonded": "C to 1 Ru (×2)", "bonds_to_the_slab_Å": {"C5–Ru(s)": [2.26], "C10–Ru(s)": [2.25]}, "own_bonds_Å": {"C1–C5": 1.51, "C5–C6": 1.51, "C5–C10": 1.44, "C10–C11": 1.51, "C10–C15": 1.51}, "bader_charge_e": -0.15, "bader_charges_e": {"C1": -0.01, "C5": -0.08, "C6": -0.01, "C10": -0.08, "C11": -0.0, "C15": -0.0}, "work_function_eV": {"clean": 5.3, "with_it": 4.06}, "d_band_centre_of_the_bonded_atoms_when_clean_eV": -1.46, "largest_move_of_a_slab_atom_Å": 0.21, "wavenumbers_cm-1": "56 74 87 148 154 161 173 252 269 274 307 364 374 412 417 441 504 662 867 901 922 926 946 973 1009 1015 1111 1123 1207 1323 1337 1347 1360 1363 1371 1380 1383 1391 1424 1440 1444 1480 2637 2643 2729 2734 2872 2875 2876 2880 2995 2997 3027 3029", "poses_and_their_eV_above_it_on_the_structures_mesh": [["C to 1 Ru (×2)", 0.0], ["C to 1 Ru (×2)", 0.03], ["C to 1 Ru (×2); H to 1 Ru (×2)", 0.26]], "structure_Å": "C1 0.00 0.00 2.70; H2 -0.93 -0.57 2.55; H3 0.83 -0.53 2.15; H4 0.30 -0.12 3.76; C5 -0.07 1.47 2.33; C6 1.23 2.15 2.70; H7 1.48 1.95 3.76; H8 2.11 1.69 2.16; H9 1.26 3.23 2.54; C10 -1.31 2.18 2.36; C11 -2.60 1.49 2.76; H12 -3.49 1.98 2.29; H13 -2.65 0.42 2.53; H14 -2.77 1.61 3.85; C15 -1.37 3.64 2.76; H16 -1.56 3.73 3.85; H17 -2.24 4.16 2.28; H18 -0.47 4.22 2.53; Ru(s) -0.73 1.85 0.21"}, "run_times": ["a search for a fragment's poses with the learned potential PET-MAD (82 atoms): 161 s on 16 vCPUs (AMD EPYC).", "relaxations with a learned potential, and not DFT (82 atoms): 15 s on one shared H100.", "rev-vdW-DF2 relaxation of a slab, 4 runs (64 to 82 atoms): 29 to 186 s each on 16 vCPUs (AMD EPYC).", "rev-vdW-DF2 single point on a slab, with a search for lower electronic states, 3 runs (64 to 82 atoms): 16 to 310 s each on 16 vCPUs (AMD EPYC).", "r²SCAN+rVV10 single point on a slab, with a search for lower electronic states, 2 runs (64 to 82 atoms): 112 to 130 s each on 16 vCPUs (AMD EPYC).", "optB88-vdW single point on a slab, with a search for lower electronic states, 2 runs (64 to 82 atoms): 32 to 44 s each on 16 vCPUs (AMD EPYC).", "RPBE single point on a slab, with a search for lower electronic states, 2 runs (64 to 82 atoms): 24 to 36 s each on 16 vCPUs (AMD EPYC).", "rev-vdW-DF2 force constants of an adsorbate by finite differences in the DFT code, 3 runs (82 atoms): 370 to 547 s each on 16 vCPUs (AMD EPYC)."]}